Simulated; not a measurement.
{"subject": "InAs with S on 6.25% of the As sites (1.1×10²¹ cm⁻³)", "series": ["Dopants on 6.25% of the As sites of InAs (1.1×10²¹ cm⁻³)", "S on As in InAs"], "host": {"name": "InAs", "space_group": "F-43m", "conventional_vectors_ang": {"a": [6.082, 0.0, 0.0], "b": [0.0, 6.082, 0.0], "c": [0.0, 0.0, 6.082]}, "about": "Its lattice was relaxed beforehand in our DFT code, with r²SCAN+rVV10.", "conduction_edge_at": "Γ", "valence_edge_at": "Γ"}, "cell": {"about": "One neutral dopant in a periodic cell with the undoped lattice, so the dopants form an ordered array, all of them substitutional, with no pairs, clusters or compensating defects. It doesn't show whether so much can be dissolved, or how much of it would be active in a real sample. In particular, one neutral dopant can't form a negative DX centre by taking another's electron.", "formula": "In16As15S", "nearest_dopants_apart_ang": 10.5, "vectors_ang": [[-6.082, 6.082, 6.082], [6.082, -6.082, 6.082], [6.082, 6.082, -6.082]]}, "structure": {"method": "r²SCAN in VASP 6.6.1 (our patched build), on a k-mesh of 3×3×3, through Γ, with our own optimiser. PBEsol first relaxed 6 starts with no symmetry in a cell of 64 atoms: the dopant on its site, with its neighbours moved out or in, with a bond broken in either of two ways, and shaken. r²SCAN then relaxed the lowest few there, each with the symmetry that it nearly had, and the best once more with no symmetry and a bond stretched. The lowest, and up to three others that might be lower at this concentration, were then relaxed in this cell. A form with less symmetry is taken only if it's lower by about 0.03 eV. In r²SCAN, a dopant whose valence differs from the replaced atom's began with a moment, and unless one is given lost it, or was lower without it. A hybrid's own relaxation, which wasn't run, might trap a carrier that this leaves free.", "site": "As site, beside 4 In", "point_group": "-43m", "keeps_the_site's_symmetry": true, "dopant's_move_ang": 0.0, "bonds_ang": ["In 2.653", "In 2.653", "In 2.653", "In 2.653"], "the_replaced_atom's_bonds_ang": ["In 2.634", "In 2.634", "In 2.634", "In 2.634"], "atoms_near_the_dopant_ang": ["S 0.000 0.000 0.000", "In -1.532 1.532 1.532", "In -1.532 -1.532 -1.532", "In 1.532 -1.532 1.532", "In 1.532 1.532 -1.532"]}, "lattice_strain": {"method": "r²SCAN in VASP 6.6.1 (our patched build): the doped cell's stress, less the undoped cell's and corrected for the plane waves' cutoff and the forces left on its atoms, over the host's stiffness. This is the strain that would free the cell, to first order, averaged over the dopant's orientations. It includes the free carriers' own effect. The bands below are at the undoped lattice, and the gap's further change is the undoped host's under this strain, in r²SCAN.", "known_error": "Against measured lattices, for 17 dopants in Si, Ge, diamond, GaAs, GaSb and two oxides, the median error in the strain over the dopants' density was 0.25 Å³, or 9%, with every sign right, which passed our check. In those oxides, Nb's in SrTiO₃ was 1% too large, and Sn's in In₂O₃ 37% too small. It has no layered host. ", "mean_linear_strain_percent": 0.182, "linear_strain_over_the_dopants'_density_ang3": 1.64, "gap's_further_change_eV": -0.03}, "bands": {"method": "Each method is a self-consistent run in VASP 6.6.1 (our patched build) on the structure above, with a Gaussian smearing of 0.08 eV and no spin–orbit coupling. Our own script unfolds its orbitals by projecting them on the host's Bloch states. A doped cell's band edge is where most of the weight of the host's edge state has gone, so the dopant's own states may lie in the gap beyond it. Where the dopant splits degenerate states, an edge or valley is the mean of those that fold onto one k-point of the cell. Changes are from the same cell with no dopant, and an edge's own shift is against the mean potential at the cores of the host's atoms beyond the dopant's neighbours. A share on an atom is that of the weight within all the atoms' spheres. Carriers count as free where over half of their orbital (or 35%, if that gives a whole number of them) lies on the host's few states nearest the edge, or nearly all on its nearest dozen, and the edge itself holds some. Two filled orbitals that share one such state evenly count as one. The plane waves reach 330 eV, with the PAW files As_GW, In_d_GW and S_GW. The undoped host's Fermi surface for that many carriers comes from fine k-meshes of its primitive cell, in the same method, at 0 K, and gives the rigid bands' values. The unfolded band's shift and slope at 4 pairs of k-points then give the values with the dopant, and those with the same carriers in a uniform background in its place. Those points lie away from the array's Bragg planes, on HSE06's surface for the nearest of 0.5, 1, 2 or 3 carriers in the cell. An ordered array also slows an orbital just by mixing in the host's states that it folds nearby, as a random alloy wouldn't. So the slope is divided by that which the same mixture of up to 14 of the nearest would have in the rigid bands. The Fermi level and the edges keep the array's repulsion between those states, except among nearly level ones, whose mean is taken. The optical mass is ne²/ε₀ωp², with ωp unscreened, so a measured plasma edge lies lower by about √ε∞. It has no enhancement by phonons. None of these functionals has the carriers' dynamical screening, which narrows a real doped crystal's gap, and only the hybrid has part of their exchange. The absorption edge is the lowest vertical transition that the carriers don't block, whether or not it's allowed, with no excitons or band tails. The band that holds no carriers is taken to shift as its edge does. The array folds host states near the conduction edge onto each other, and the dopant's self-consistent potential mixes them. The scattering potential is the root-mean-square matrix element between those that first become nearly level, about 1.19 eV from the edge and 1.03 Å⁻¹ apart, times the cell's volume. Where a second band is nearly level at the same wavevector, the mean includes the element with it too, which may be zero by symmetry. In the Born approximation the rate of scattering between them goes as its square. It isn't a mobility, and says nothing of scattering between other states. It's left out where the dopant mixes them strongly with further levels.", "known_error": "The masses missed our check against measured plasma energies: for 10 pairs of host and dopant, HSE06's median error was 32%, and the meta-GGAs' 19 to 34%. In HSE06, Mo in In₂O₃ got no mass, and counts as a miss. P in Ge was within 1%, Sn in In₂O₃ about 10% too light, C in GaAs 45% too heavy, and Nb in SrTiO₃ 65% too light. Two labs' masses for Al in ZnO themselves differ by a factor of 1.8. The rise of the absorption edge, or of the Fermi level over the valence edge, missed our check: for 10 donors in oxides and GaN, HSE06's was always above the measured one, by a median of 0.24 eV, or 82%, and the meta-GGAs' by 0.23 to 0.29 eV. It had the right order in 39 of the 41 pairs of one lab's samples that differ by over 0.05 eV. The gap's narrowing by carriers missed our check: for Si in β-Ga₂O₃ and Zn in GaAs, HSE06 gave only about 12% of that inferred from measurements, and the meta-GGAs about 5%. In our tests on F in ZnO and Al in Si, a cutoff of 620 eV with finer grids moved the meta-GGAs' change of gap, Fermi level and mass by at most 1%. For Al in 54 atoms of Si, a finer k-mesh moved HSE06's by 3%, 1% and under 1%. The array's shape matters. For 147 dopants in two shapes of cell, scaled to one concentration, r²SCAN's change of gap differed by a median of 0.012 eV (28% of it), and for one in ten by over 0.04 eV, or more than its own size. Between two shapes of cell, for 120 donors and acceptors in r²SCAN, the dopant's effect on the Fermi level differed by a median of 0.006 eV (2% of its depth), and for one in ten by over 0.04 eV (9%). Its effect on the mass differed by under 4% of the mass for nine in ten. ", "HSE06, a screened hybrid": {"k_mesh": "2×2×2, shifted off Γ", "spin": "It was run without spin.", "outcome": "Each dopant gives 1 free electron to the host's conduction band, or 1.1×10²¹ cm⁻³.", "undoped_gap_eV": 0.377, "gap_change_eV": -0.085, "conduction_edge": {"shift_eV": -0.219, "weight_kept_percent": 98, "on_the_dopant_percent": 2.8}, "valence_edge": {"shift_eV": -0.134, "weight_kept_percent": 95, "on_the_dopant_percent": 2.2}, "free_electrons": {"with_the_dopant": {"fermi_level_above_the_conduction_edge_eV": 1.5, "fermi_level_above_the_valence_edge_eV": 1.792, "absorption_edge's_rise_eV": 1.525, "optical_mass_in_electron_masses": 0.248, "unscreened_plasma_energy_eV": 2.49}, "undoped_in_a_uniform_background": {"gap_change_eV": -0.055, "fermi_level_above_the_conduction_edge_eV": 1.519, "absorption_edge's_rise_eV": 1.573, "optical_mass_in_electron_masses": 0.246, "unscreened_plasma_energy_eV": 2.49}, "undoped_with_rigid_bands": {"fermi_level_above_the_conduction_edge_eV": 1.501, "absorption_edge's_rise_eV": 1.61, "optical_mass_in_electron_masses": 0.247, "unscreened_plasma_energy_eV": 2.49, "states_at_the_fermi_level_per_eV_cm3": 5e+21}}, "band_at_the_fermi_surface": {"slope_over_the_undoped_band's": 1.0, "at_each_pair_of_k_points": [0.96, 1.01, 1.0, 1.0], "with_only_the_seven_nearest_put_down_to_the_array": 0.98, "with_the_array's_own_slowing": 0.94, "weight_kept_percent": 90, "on_the_dopant_percent": 4.8, "mostly_in_its_shell": "s", "on_the_replaced_atom_when_undoped_percent": 3.0}, "scattering_potential_for_electrons_eV_ang3": 54.0}, "r²SCAN, a meta-GGA": {"k_mesh": "6×6×6, shifted off Γ", "spin": "It was run without spin.", "outcome": "Each dopant gives 1 free electron to the host's conduction band, or 1.1×10²¹ cm⁻³.", "gap_change_eV": -0.048, "conduction_edge": {"shift_eV": -0.18, "weight_kept_percent": 98, "on_the_dopant_percent": 2.5}, "valence_edge": {"shift_eV": -0.133, "weight_kept_percent": 95, "on_the_dopant_percent": 2.3}, "free_electrons": {"with_the_dopant": {"fermi_level_above_the_conduction_edge_eV": 1.432, "fermi_level_above_the_valence_edge_eV": 1.513, "absorption_edge's_rise_eV": 1.485, "optical_mass_in_electron_masses": 0.256, "unscreened_plasma_energy_eV": 2.45}, "undoped_in_a_uniform_background": {"gap_change_eV": -0.015, "fermi_level_above_the_conduction_edge_eV": 1.451, "absorption_edge's_rise_eV": 1.536, "optical_mass_in_electron_masses": 0.254, "unscreened_plasma_energy_eV": 2.45}, "undoped_with_rigid_bands": {"fermi_level_above_the_conduction_edge_eV": 1.45, "absorption_edge's_rise_eV": 1.55, "optical_mass_in_electron_masses": 0.254, "unscreened_plasma_energy_eV": 2.46, "states_at_the_fermi_level_per_eV_cm3": 5.3e+21}, "rigid_bands'_change_with_spin_orbit_coupling": {"fermi_level's_depth_eV": -0.004, "optical_mass_percent": 0}}, "band_at_the_fermi_surface": {"slope_over_the_undoped_band's": 0.99, "at_each_pair_of_k_points": [0.95, 1.01, 1.0, 1.0], "with_only_the_seven_nearest_put_down_to_the_array": 0.98, "with_the_array's_own_slowing": 0.94, "weight_kept_percent": 90, "on_the_dopant_percent": 4.6, "mostly_in_its_shell": "s", "on_the_replaced_atom_when_undoped_percent": 2.8}, "scattering_potential_for_electrons_eV_ang3": 50.0}, "TASK, a meta-GGA made for band gaps": {"k_mesh": "6×6×6, shifted off Γ", "spin": "It was run without spin.", "outcome": "Each dopant gives 1 free electron to the host's conduction band, or 1.1×10²¹ cm⁻³.", "gap_change_eV": -0.055, "conduction_edge": {"shift_eV": -0.195, "weight_kept_percent": 98, "on_the_dopant_percent": 2.9}, "valence_edge": {"shift_eV": -0.14, "weight_kept_percent": 95, "on_the_dopant_percent": 2.1}, "free_electrons": {"with_the_dopant": {"fermi_level_above_the_conduction_edge_eV": 1.373, "fermi_level_above_the_valence_edge_eV": 1.973, "absorption_edge's_rise_eV": 1.436, "optical_mass_in_electron_masses": 0.272, "unscreened_plasma_energy_eV": 2.37}, "undoped_in_a_uniform_background": {"gap_change_eV": -0.037, "fermi_level_above_the_conduction_edge_eV": 1.399, "absorption_edge's_rise_eV": 1.479, "optical_mass_in_electron_masses": 0.27, "unscreened_plasma_energy_eV": 2.38}, "undoped_with_rigid_bands": {"fermi_level_above_the_conduction_edge_eV": 1.391, "absorption_edge's_rise_eV": 1.508, "optical_mass_in_electron_masses": 0.271, "unscreened_plasma_energy_eV": 2.38, "states_at_the_fermi_level_per_eV_cm3": 5.5e+21}}, "band_at_the_fermi_surface": {"slope_over_the_undoped_band's": 0.99, "at_each_pair_of_k_points": [0.95, 1.01, 1.0, 1.0], "with_only_the_seven_nearest_put_down_to_the_array": 0.98, "with_the_array's_own_slowing": 0.94, "weight_kept_percent": 91, "on_the_dopant_percent": 4.9, "mostly_in_its_shell": "s", "on_the_replaced_atom_when_undoped_percent": 3.1}, "scattering_potential_for_electrons_eV_ang3": 46.0}, "LAK, a meta-GGA made for gaps and bonding": {"k_mesh": "6×6×6, shifted off Γ", "spin": "It was run without spin.", "outcome": "Each dopant gives 1 free electron to the host's conduction band, or 1.1×10²¹ cm⁻³.", "gap_change_eV": -0.067, "conduction_edge": {"shift_eV": -0.196, "weight_kept_percent": 97, "on_the_dopant_percent": 2.8}, "valence_edge": {"shift_eV": -0.129, "weight_kept_percent": 95, "on_the_dopant_percent": 2.1}, "free_electrons": {"with_the_dopant": {"fermi_level_above_the_conduction_edge_eV": 1.298, "fermi_level_above_the_valence_edge_eV": 1.82, "absorption_edge's_rise_eV": 1.333, "optical_mass_in_electron_masses": 0.27, "unscreened_plasma_energy_eV": 2.38}, "undoped_in_a_uniform_background": {"gap_change_eV": -0.014, "fermi_level_above_the_conduction_edge_eV": 1.318, "absorption_edge's_rise_eV": 1.405, "optical_mass_in_electron_masses": 0.269, "unscreened_plasma_energy_eV": 2.39}, "undoped_with_rigid_bands": {"fermi_level_above_the_conduction_edge_eV": 1.318, "absorption_edge's_rise_eV": 1.419, "optical_mass_in_electron_masses": 0.268, "unscreened_plasma_energy_eV": 2.39, "states_at_the_fermi_level_per_eV_cm3": 5.4e+21}}, "band_at_the_fermi_surface": {"slope_over_the_undoped_band's": 0.99, "at_each_pair_of_k_points": [0.95, 1.01, 1.0, 1.0], "with_only_the_seven_nearest_put_down_to_the_array": 0.97, "with_the_array's_own_slowing": 0.92, "weight_kept_percent": 87, "on_the_dopant_percent": 5.0, "mostly_in_its_shell": "s", "on_the_replaced_atom_when_undoped_percent": 2.9}, "scattering_potential_for_electrons_eV_ang3": 54.0}}, "run_times": ["PBEsol relaxation of a doped cell in VASP, 6 runs (64 atoms): 190 to 480 s each on 8 vCPUs (AMD EPYC, Intel Xeon).", "r²SCAN relaxation of a doped cell in VASP, 2 runs (64 atoms): 977 to 4,437 s each on 32 vCPUs (AMD EPYC).", "r²SCAN relaxation of a doped cell in VASP (32 atoms): 349 s on 8 vCPUs (AMD EPYC).", "r²SCAN bands of the doped cell in VASP (32 atoms): 714 s on 16 vCPUs (AMD EPYC).", "r²SCAN stress of the doped cell in VASP (32 atoms): 1,282 s on 16 vCPUs (Intel Xeon).", "r²SCAN stress of the undoped cell in VASP (32 atoms): 982 s on 16 vCPUs (AMD EPYC).", "r²SCAN bands of the undoped cell in VASP (32 atoms): 866 s on 16 vCPUs (AMD EPYC).", "r²SCAN bands of the undoped cell with carriers in a uniform background in VASP (32 atoms): 620 s on 16 vCPUs (AMD EPYC).", "TASK bands of the doped cell in VASP (32 atoms): 489 s on 16 vCPUs (AMD EPYC).", "TASK bands of the undoped cell in VASP (32 atoms): 828 s on 16 vCPUs (AMD EPYC).", "TASK bands of the undoped cell with carriers in a uniform background in VASP (32 atoms): 881 s on 16 vCPUs (AMD EPYC).", "LAK bands of the doped cell in VASP (32 atoms): 747 s on 16 vCPUs (AMD EPYC).", "LAK bands of the undoped cell in VASP (32 atoms): 733 s on 16 vCPUs (AMD EPYC).", "LAK bands of the undoped cell with carriers in a uniform background in VASP (32 atoms): 750 s on 16 vCPUs (AMD EPYC).", "HSE06 bands of the doped cell in VASP (32 atoms): 3,783 s on 32 vCPUs (AMD EPYC).", "HSE06 bands of the undoped cell in VASP (32 atoms): 1,824 s on 32 vCPUs (AMD EPYC).", "HSE06 bands of the undoped cell with carriers in a uniform background in VASP (32 atoms): 1,968 s on 32 vCPUs (AMD EPYC)."]}